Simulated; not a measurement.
{"formula": "Y2RhIrGa", "space_group": "Imm2", "property": "Mössbauer parameters", "of": {"nucleus": "193Ir"}, "method": {"name": "r²SCAN", "program": "dft", "known_error": "These runs use's own PAW data, which differ from the ground state's."}, "notes": ["Spin–orbit coupling is left out, which can move the gradients at and beside Ir. In our tests it moved some heavy elements' by next to nothing, and Bi's in Bi₂Se₃ by over half.", "Where the asymmetry is near 1, the signs and Vzz's axis say little."], "structure": {"cell": {"a": 4.121, "b": 8.359, "c": 5.814}, "sites": [["Y", "4d", 0, 0.3006, 0], ["Rh", "2a", 0, 0, 0.2542], ["Ir", "2a", 0, 0, 0.7362], ["Ga", "2b", 0, 0.5, 0.496]], "relaxed_in": "r²SCAN", "starting_structure": "a calculated one from the Open Quantum Materials Database"}, "values": {"sites": {"Ir": {"isomer_shift_mm_per_s": 1.37, "quadrupole_splitting_mm_per_s": -5.96, "Vzz_1e21_V_per_m2": -34.6, "asymmetry": 0.87, "Vzz_axis": "along c (towards a neighbouring Rh)"}}}, "ground_state": {"method": "r²SCAN", "program": "dft", "energy_above_hull_meV_per_atom": 0, "magnetic_order": "none"}, "notes_on_the_results": {"notes": ["The parameters are for atoms at rest. Velocities are for the γ ray of 73 keV. The splitting has the sign of eQVzz, for the ground level's tabulated quadrupole moment Q of +751 mb (Stone, IAEA, INDC(NDS)-0833, 2021).", "By Löwdin's projections in the DFT code, Ir's d orbitals hold 8.15 electrons, and dxy + dx²−y² − (dxz + dyz)/2 − dz² is +0.08, with z along the axis of Vzz. These counts move charge from anions to cations, so they compare only between sites with like neighbours, and to about 0.03 electron. A positive imbalance makes Vzz more positive, but uneven p orbitals, which aren't counted, often outweigh it.", "The isomer shift is against Ir metal, from the density at the nucleus by a straight line that is fitted to the measured shifts of 7 sites. So few sites make the known error itself unsure, and five of them are complex ions, which we calculated in salts of our own choice."]}, "run_times": {"this_property": ["r²SCAN single point with electric field gradients (5 atoms, 4,000 k-points): 2.1 min on 4 vCPUs (Intel Xeon).", "r²SCAN single point with electric field gradients on a coarser k-mesh as a check (5 atoms, 1,944 k-points): 47 s on 4 vCPUs (Intel Xeon).", "r²SCAN single point (5 atoms, 864 k-points): 33 s on 4 vCPUs (AMD EPYC).", "Together these used 14 vCPU-minutes."]}}